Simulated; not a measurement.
{"material": "amorphous AlYO₃ on monolayer MoS₂", "family": "amorphous insulators on monolayer channels", "design": {"channel": "MoS2", "host": "Y", "guest": "Al", "share": 0.5, "nitrogen": 0}, "what": "one periodic stack of amorphous AlYO₃ and monolayer MoS₂, with two interfaces", "formula": "Al24Mo12Y24H8O76S24", "method": "A stack is periodic, with one perfect trigonal prismatic sheet of 12 formula units between the two faces of a film of the insulator. The film was melted and quenched alone by the learned potential PET-MAD, with every mass set to 25 u, and four hydrogens on each face, which extra anions balance (two H₂O in an oxide). Restraints kept it within 21 Å, the anions apart, and each hydrogen on an anion near its face. That potential, with D3's dispersion, laid the sheet on the film and set the stack's height. Then r²SCAN+rVV10 relaxed its atoms for up to about eight steps at Γ, and r²SCAN at one other k-point lined up the sheet and the film's middle by the potentials at their atoms. The insulator's edges are medians over 6 cells of the glass alone, which PET-MAD quenched and r²SCAN relaxed. They are from PBE0 with 1/ε∞ of exact exchange, in one snapshot of PET-MAD's zero-point and 300 K vibrations. The sheet is cut from the 2H crystal, as r²SCAN+rVV10 relaxes that. Its edges are the free sheet's in HSE06, each moved as spin–orbit coupling moves r²SCAN's. The code is our DFT code, but for the crystal, the spin–orbit shifts and the glass's ε∞, which are VASP's.", "check_against_measurements": {"summary": "This method failed its check, against 20 barriers for holes by photoemission on MoS₂ and WS₂ of one or more layers. A change of insulator was 1.31 eV off (root mean square), where 0.5 was allowed and predicting no change gives 1.28. The values were 1.0 eV off, and the worst, one each of TiO₂ and ZnO, 2.5 eV. Three changes of channel on silica were 0.95 eV off, against 0.57. Six conduction edges by internal photoemission were from 0.4 eV too low to 1.4 eV too high. These figures are from before hydrogen was tethered to the anions in the melt. The channel's gap, which the barrier for electrons subtracts, is unchecked, as are the density, the permittivity and the bonds.", "properties": {}}, "caveats": ["The barriers rest on the dipoles of the film's faces, which the potential and the assumed amount of hydrogen set, and the standard errors leave that out. The potential feels no long-range field, and nothing keeps a film unpolarised. So a stack's barriers are for the film's middle, between faces whose own can differ by 2 eV. An insulator that is grown on a sheet may meet it quite differently, and its screening of the sheet's gap isn't included.", "A stack has a gap if r²SCAN gives it over 0.3 eV at its one k-point. The others are averaged in, and the mean is unsound if they are the majority.", "By our own rule, a cell is partly crystallised if its cations' strongest Bragg peak is over half a perfect crystal's. Glassy ones have 0.15 to 0.4 of it, and some lie between.", "The hybrid's gaps of these glasses can miss those of real films by about 2 eV either way. Silica's is 9.9 eV against a measured 8.9 (Afanas'ev and Stesmans, 2000).", "The quick quench leaves defects in some films, such as molecules of water, or silicon with under four anions."], "against_photoemission": "This very pair wasn't compared. In the check's Al₂O₃ on monolayer MoS₂, the insulator's conduction edge over the channel's valence edge is 0.31 eV above one group's measured value, and the barrier for holes is 0.61 eV below one group's measured value. In the check's Al₂O₃ on multilayer MoS₂, the barrier for holes is within 0.1 eV of the median of 2 series of measurements (whose values span 0.0 eV). In the check's Al₀.₅₇Hf₀.₄₃O₁.₇₂ on multilayer MoS₂, the barrier for holes is 0.18 eV below one group's measured value. In the check's Al₀.₇₁Hf₀.₂₉O₁.₆₅ on multilayer MoS₂, the barrier for holes is 0.25 eV below one group's measured value. This design may miss by another amount.", "this_stack": {"electron_barrier_ev": 2.956, "hole_barrier_ev": 1.374, "r2scan_gap_at_one_k_point_ev": 1.892}, "mean_of_all_stacks": {"electron_barrier_ev": 3.082, "hole_barrier_ev": 1.247, "percent_with_a_gap": 100.0}, "partly_crystallised": false, "strongest_bragg_peak_of_the_cations": 0.233, "closest_pair_across_without_hydrogen": {"atoms": "S–O", "angstrom": 2.71}, "hydrogens_on_no_anion": 0, "oxygens_with_two_or_more_hydrogens": 0, "quench_ps": 14.7, "structure_from_learned_potential": {"lattice_angstrom": [[11.0, 0.0, 0.0], [-5.5, 9.526, 0.0], [0.0, 0.0, 24.619]], "sites_fractional": [["Mo", 0.1599, 0.6662, 0.0645], ["S", 0.8281, 0.3364, 0.0003], ["S", 0.8236, 0.3316, 0.1265], ["Mo", 0.3238, 0.9984, 0.0617], ["S", 0.9933, 0.6675, 0.002], ["S", 0.9931, 0.6674, 0.1284], ["Mo", 0.1584, 0.1671, 0.0639], ["S", 0.8263, 0.8343, 0.0012], ["S", 0.8251, 0.8344, 0.1276], ["Mo", 0.3253, 0.4997, 0.0639], ["S", 0.9927, 0.1676, 0.0007], ["S", 0.9931, 0.1675, 0.1271], ["Mo", 0.4922, 0.8332, 0.0633], ["S", 0.1591, 0.5004, 0.0011], ["S", 0.1597, 0.4998, 0.1275], ["Mo", 0.4904, 0.3316, 0.0625], ["S", 0.1558, 0.9994, 0.0007], ["S", 0.161, 0.0017, 0.1268], ["Mo", 0.6592, 0.6676, 0.0638], ["S", 0.324, 0.3334, 0.0002], ["S", 0.3261, 0.3328, 0.1268], ["Mo", 0.8279, 0.0014, 0.0638], ["S", 0.4924, 0.666, 0.0006], ["S", 0.4924, 0.6668, 0.1269], ["Mo", 0.6584, 0.1676, 0.0617], ["S", 0.3243, 0.8303, 0.9999], ["S", 0.3254, 0.8352, 0.1261], ["Mo", 0.8259, 0.5001, 0.0645], ["S", 0.4909, 0.1662, 0.9983], ["S", 0.4887, 0.163, 0.1237], ["Mo", 0.992, 0.8343, 0.0648], ["S", 0.6607, 0.5015, 0.0005], ["S", 0.6561, 0.4978, 0.1261], ["Mo", 0.9931, 0.3335, 0.064], ["S", 0.6604, 0.9995, 1.0], ["S", 0.662, 0.0054, 0.125], ["O", 0.601, 0.5123, 0.5422], ["O", 0.4712, 0.2089, 0.815], ["O", 0.0821, 0.7807, 0.8148], ["O", 0.1477, 0.2316, 0.3092], ["O", 0.7623, 0.5534, 0.2494], ["O", 0.1949, 0.6199, 0.6231], ["O", 0.9548, 0.3894, 0.5329], ["Al", 0.1846, 0.5767, 0.6934], ["Al", 0.0274, 0.6033, 0.7986], ["O", 0.3607, 0.7035, 0.7099], ["Y", 0.1641, 0.3956, 0.5349], ["O", 0.702, 0.3113, 0.3112], ["O", 0.5754, 0.7022, 0.4571], ["O", 0.0355, 0.854, 0.3065], ["Y", 0.5501, 0.1867, 0.3793], ["O", 0.9945, 0.218, 0.6169], ["Al", 0.9918, 0.8661, 0.843], ["Al", 0.5216, 0.8859, 0.7305], ["O", 0.8602, 0.5405, 0.4735], ["O", 0.84, 0.4981, 0.802], ["O", 0.422, 0.8532, 0.552], ["Y", 0.0283, 0.8957, 0.6877], ["O", 0.2272, 0.7775, 0.2803], ["O", 0.4904, 0.4095, 0.2984], ["Y", 0.8476, 0.6858, 0.5604], ["O", 0.725, 0.1526, 0.601], ["O", 0.8433, 0.0383, 0.5135], ["O", 0.6869, 0.2148, 0.4496], ["Y", 0.644, 0.1147, 0.2479], ["Al", 0.3616, 0.0746, 0.4785], ["Y", 0.2293, 0.1998, 0.4022], ["Al", 0.9023, 0.5299, 0.6801], ["O", 0.6289, 0.0878, 0.8668], ["Al", 0.8413, 0.332, 0.5912], ["Al", 0.9661, 0.1729, 0.3101], ["Al", 0.8667, 0.5968, 0.4024], ["O", 0.5148, 0.5803, 0.6566], ["O", 0.3095, 0.5104, 0.2608], ["O", 0.8677, 0.8089, 0.4867], ["Y", 0.5775, 0.5787, 0.3772], ["Y", 0.5585, 0.4137, 0.6362], ["Y", 0.2217, 0.0881, 0.5823], ["Al", 0.7449, 0.8693, 0.4804], ["O", 0.3828, 0.9572, 0.4381], ["O", 0.0502, 0.7602, 0.4209], ["O", 0.1835, 0.4124, 0.703], ["Y", 0.4399, 0.7115, 0.6157], ["Y", 0.8141, 0.1631, 0.6934], ["O", 0.7487, 0.4251, 0.5824], ["Y", 0.6922, 0.2371, 0.8042], ["O", 0.0012, 0.4757, 0.2593], ["O", 0.1158, 0.3008, 0.4545], ["Y", 0.6407, 0.3626, 0.4922], ["O", 0.8671, 0.2143, 0.2662], ["O", 0.4285, 0.871, 0.7967], ["O", 0.6702, 0.4529, 0.4041], ["Al", 0.3177, 0.3803, 0.3017], ["Y", 0.3079, 0.9771, 0.8144], ["O", 0.9696, 0.6838, 0.6403], ["O", 0.9091, 0.3855, 0.6571], ["O", 0.5227, 0.8853, 0.2288], ["O", 0.4271, 0.2407, 0.4457], ["O", 0.0612, 0.7076, 0.5415], ["O", 0.4222, 0.3334, 0.7223], ["O", 0.5914, 0.5189, 0.7927], ["Al", 0.8854, 0.3705, 0.3151], ["O", 0.329, 0.44, 0.3706], ["Al", 0.6812, 0.9303, 0.3527], ["O", 0.933, 0.96, 0.804], ["Y", 0.3841, 0.7685, 0.4701], ["O", 0.5836, 0.755, 0.3333], ["Al", 0.1368, 0.7393, 0.6057], ["O", 0.8558, 0.9902, 0.3234], ["Al", 0.013, 0.5607, 0.5014], ["Y", 0.3967, 0.7361, 0.2935], ["O", 0.5872, 0.0144, 0.3309], ["Y", 0.0128, 0.6846, 0.2598], ["O", 0.9499, 0.2846, 0.3627], ["Al", 0.326, 0.1593, 0.7007], ["O", 0.4394, 0.1406, 0.5407], ["O", 0.1182, 0.5233, 0.8218], ["Y", 0.862, 0.1822, 0.4518], ["O", 0.3744, 0.5827, 0.535], ["O", 0.1656, 0.1343, 0.6725], ["Y", 0.2231, 0.8708, 0.3602], ["Al", 0.1541, 0.2811, 0.6508], ["O", 0.1584, 0.0016, 0.8715], ["Al", 0.7513, 0.5663, 0.7638], ["O", 0.6116, 0.0819, 0.7358], ["Y", 0.8215, 0.991, 0.5986], ["O", 0.0525, 0.5989, 0.7253], ["O", 0.4275, 0.1819, 0.6428], ["O", 0.5651, 0.2459, 0.2217], ["O", 0.6666, 0.783, 0.5558], ["Al", 0.5446, 0.6238, 0.5219], ["Al", 0.6183, 0.3808, 0.2672], ["Al", 0.9271, 0.8836, 0.3483], ["O", 0.1651, 0.5744, 0.4731], ["O", 0.7301, 0.4767, 0.7002], ["O", 0.2346, 0.9146, 0.6236], ["Al", 0.0321, 0.8893, 0.4559], ["O", 0.3065, 0.7062, 0.3783], ["O", 0.5718, 0.9105, 0.6568], ["O", 0.7271, 0.9601, 0.4216], ["O", 0.8856, 0.2482, 0.7717], ["Y", 0.1534, 0.4845, 0.3929], ["O", 0.3276, 0.0988, 0.3549], ["O", 0.8412, 0.7403, 0.7397], ["O", 0.8091, 0.7146, 0.3732], ["O", 0.1819, 0.0219, 0.491], ["Y", 0.4528, 0.5719, 0.7411], ["Al", 0.7999, 0.8758, 0.7554], ["Al", 0.4464, 0.3457, 0.7953], ["O", 0.8615, 0.7501, 0.8863], ["O", 0.0304, 0.9966, 0.4021], ["O", 0.9748, 0.9139, 0.5992], ["O", 0.2448, 0.0033, 0.737], ["Y", 0.1027, 0.3404, 0.7964], ["O", 0.6176, 0.8054, 0.7572], ["O", 0.9517, 0.533, 0.3545], ["O", 0.3134, 0.3829, 0.8092], ["Y", 0.4929, 0.0352, 0.606], ["O", 0.8626, 0.9823, 0.695], ["O", 0.2652, 0.3159, 0.5926], ["H", 0.9893, 0.4116, 0.2305], ["H", 0.4916, 0.8541, 0.1923], ["H", 0.7297, 0.5991, 0.2247], ["H", 0.2592, 0.4844, 0.2269], ["H", 0.8555, 0.6621, 0.8945], ["H", 0.1686, 0.0742, 0.8957], ["H", 0.5049, 0.9126, 0.8231], ["H", 0.6765, 0.0567, 0.8908]]}, "structure_after_r2scan": {"lattice_angstrom": [[11.0, 0.0, 0.0], [-5.5, 9.526, 0.0], [0.0, 0.0, 24.619]], "sites_fractional": [["Mo", 0.1383, 0.7046, 0.0555], ["S", 0.8047, 0.3725, 0.9914], ["S", 0.8038, 0.3709, 0.1187], ["Mo", 0.3046, 0.0388, 0.0541], ["S", 0.9721, 0.7055, 0.9925], ["S", 0.9721, 0.7045, 0.1197], ["Mo", 0.1381, 0.2054, 0.0553], ["S", 0.8057, 0.8728, 0.9923], ["S", 0.8043, 0.871, 0.1197], ["Mo", 0.3044, 0.5379, 0.0546], ["S", 0.9708, 0.2044, 0.9919], ["S", 0.973, 0.2067, 0.1192], ["Mo", 0.4715, 0.8715, 0.0558], ["S", 0.1375, 0.5384, 0.9914], ["S", 0.1383, 0.5377, 0.1187], ["Mo", 0.4708, 0.3711, 0.0542], ["S", 0.1356, 0.0376, 0.9921], ["S", 0.1393, 0.0393, 0.1186], ["Mo", 0.6388, 0.7056, 0.0552], ["S", 0.3037, 0.3711, 0.991], ["S", 0.3053, 0.3718, 0.1183], ["Mo", 0.8061, 0.0386, 0.0564], ["S", 0.4721, 0.7059, 0.9917], ["S", 0.4706, 0.7025, 0.1182], ["Mo", 0.637, 0.2064, 0.0548], ["S", 0.3053, 0.8707, 0.9916], ["S", 0.3044, 0.8731, 0.1185], ["Mo", 0.8053, 0.5385, 0.0556], ["S", 0.4709, 0.205, 0.9902], ["S", 0.4691, 0.2051, 0.1174], ["Mo", 0.9709, 0.8713, 0.056], ["S", 0.6396, 0.5395, 0.9916], ["S", 0.6369, 0.5371, 0.1183], ["Mo", 0.9711, 0.3718, 0.0551], ["S", 0.6395, 0.0379, 0.9933], ["S", 0.6394, 0.0424, 0.1187], ["O", 0.6218, 0.5135, 0.5456], ["O", 0.4812, 0.2139, 0.8179], ["O", 0.0913, 0.7693, 0.8106], ["O", 0.153, 0.2215, 0.3141], ["O", 0.7657, 0.542, 0.2481], ["O", 0.203, 0.6039, 0.6232], ["O", 0.9679, 0.3744, 0.5354], ["Al", 0.1884, 0.5587, 0.6931], ["Al", 0.0287, 0.588, 0.8008], ["O", 0.3614, 0.6869, 0.7113], ["Y", 0.1822, 0.3853, 0.5395], ["O", 0.7053, 0.2994, 0.3104], ["O", 0.5884, 0.6931, 0.4601], ["O", 0.046, 0.85, 0.309], ["Y", 0.5599, 0.1803, 0.3823], ["O", 0.047, 0.2193, 0.6051], ["Al", 0.0143, 0.8672, 0.8352], ["Al", 0.5084, 0.866, 0.7383], ["O", 0.8768, 0.5119, 0.468], ["O", 0.8401, 0.4919, 0.8034], ["O", 0.4303, 0.8451, 0.5543], ["Y", 0.0548, 0.8812, 0.6974], ["O", 0.2314, 0.7633, 0.2853], ["O", 0.4921, 0.4029, 0.2926], ["Y", 0.8588, 0.6828, 0.5691], ["O", 0.7417, 0.1336, 0.6031], ["O", 0.8696, 0.0334, 0.5128], ["O", 0.692, 0.2014, 0.4532], ["Y", 0.6472, 0.1031, 0.2495], ["Al", 0.372, 0.0661, 0.4824], ["Y", 0.2396, 0.1887, 0.4068], ["Al", 0.9052, 0.5054, 0.6817], ["O", 0.5632, 0.062, 0.8726], ["Al", 0.8499, 0.3155, 0.5924], ["Al", 0.9729, 0.1651, 0.3146], ["Al", 0.8754, 0.5857, 0.4023], ["O", 0.5297, 0.5804, 0.659], ["O", 0.2851, 0.5009, 0.2776], ["O", 0.8772, 0.7934, 0.4911], ["Y", 0.5875, 0.5722, 0.381], ["Y", 0.5523, 0.4, 0.6334], ["Y", 0.2299, 0.0744, 0.5871], ["Al", 0.7596, 0.8627, 0.4837], ["O", 0.3904, 0.9484, 0.4411], ["O", 0.0585, 0.7483, 0.4221], ["O", 0.192, 0.3988, 0.7042], ["Y", 0.4534, 0.7116, 0.6196], ["Y", 0.7733, 0.1319, 0.6998], ["O", 0.7542, 0.4037, 0.5826], ["Y", 0.6941, 0.2313, 0.8143], ["O", 0.0126, 0.4604, 0.2566], ["O", 0.1304, 0.2934, 0.4566], ["Y", 0.6537, 0.3571, 0.4941], ["O", 0.8707, 0.2014, 0.2698], ["O", 0.4079, 0.8177, 0.8034], ["O", 0.6778, 0.443, 0.4043], ["Al", 0.3219, 0.3707, 0.3057], ["Y", 0.3454, 0.9798, 0.8197], ["O", 0.9823, 0.6656, 0.6446], ["O", 0.9113, 0.3585, 0.6597], ["O", 0.5185, 0.8785, 0.2255], ["O", 0.4376, 0.2309, 0.4486], ["O", 0.0621, 0.6898, 0.5437], ["O", 0.4241, 0.3269, 0.7241], ["O", 0.5971, 0.5147, 0.7941], ["Al", 0.891, 0.3597, 0.3143], ["O", 0.346, 0.4226, 0.3763], ["Al", 0.6893, 0.9205, 0.357], ["O", 0.968, 0.9547, 0.7862], ["Y", 0.3971, 0.7613, 0.4723], ["O", 0.5952, 0.7466, 0.3349], ["Al", 0.1453, 0.7247, 0.6069], ["O", 0.8647, 0.9833, 0.3286], ["Al", 0.0244, 0.5449, 0.5034], ["Y", 0.4106, 0.7381, 0.2969], ["O", 0.5905, 0.9979, 0.3323], ["Y", 0.0128, 0.6673, 0.2694], ["O", 0.9598, 0.2843, 0.3649], ["Al", 0.3429, 0.15, 0.7055], ["O", 0.448, 0.1386, 0.5441], ["O", 0.1016, 0.4955, 0.829], ["Y", 0.8746, 0.1792, 0.4559], ["O", 0.3907, 0.5778, 0.5405], ["O", 0.1778, 0.1186, 0.6767], ["Y", 0.2343, 0.8645, 0.3637], ["Al", 0.1823, 0.274, 0.6536], ["O", 0.1759, 0.9992, 0.8668], ["Al", 0.7512, 0.5533, 0.761], ["O", 0.5871, 0.0593, 0.7539], ["Y", 0.8597, 0.0008, 0.5991], ["O", 0.0544, 0.5706, 0.7281], ["O", 0.4452, 0.1694, 0.6488], ["O", 0.577, 0.2356, 0.2186], ["O", 0.6822, 0.7859, 0.5583], ["Al", 0.5609, 0.6225, 0.5262], ["Al", 0.6207, 0.3687, 0.265], ["Al", 0.9384, 0.877, 0.352], ["O", 0.1802, 0.5638, 0.476], ["O", 0.7329, 0.4571, 0.7002], ["O", 0.2451, 0.8998, 0.6259], ["Al", 0.0414, 0.8746, 0.46], ["O", 0.3214, 0.6982, 0.3821], ["O", 0.5585, 0.914, 0.667], ["O", 0.7316, 0.9515, 0.4259], ["O", 0.872, 0.2243, 0.7771], ["Y", 0.1754, 0.4734, 0.3954], ["O", 0.3398, 0.0919, 0.3565], ["O", 0.8364, 0.7252, 0.7339], ["O", 0.819, 0.7066, 0.3752], ["O", 0.1909, 0.0078, 0.4954], ["Y", 0.4585, 0.5635, 0.7421], ["Al", 0.806, 0.868, 0.749], ["Al", 0.4484, 0.3431, 0.7974], ["O", 0.8802, 0.7766, 0.8819], ["O", 0.0405, 0.9844, 0.4067], ["O", 0.9909, 0.9006, 0.6061], ["O", 0.2688, 0.9942, 0.7414], ["Y", 0.0984, 0.3265, 0.7945], ["O", 0.625, 0.8016, 0.7592], ["O", 0.9517, 0.5302, 0.3473], ["O", 0.3126, 0.3759, 0.8109], ["Y", 0.5032, 0.0284, 0.6053], ["O", 0.8516, 0.9844, 0.6922], ["O", 0.3131, 0.3179, 0.6013], ["H", 0.9886, 0.3945, 0.2271], ["H", 0.4611, 0.8532, 0.1933], ["H", 0.7298, 0.6033, 0.2387], ["H", 0.192, 0.4745, 0.2632], ["H", 0.8125, 0.6795, 0.8756], ["H", 0.1904, 0.0885, 0.8786], ["H", 0.4809, 0.8459, 0.8304], ["H", 0.5898, 0.0087, 0.8957]]}, "definitions": "The barrier for holes is the channel's valence edge less the insulator's, and that for electrons is the insulator's conduction edge less the channel's. By our own rule, the glass's valence edge passes over one filled level for every 20 anions, which in oxides usually puts it 0.2 to 0.7 eV under the highest, and with nitrogen can put it further. Its conduction edge passes over up to as many empty levels that are spread over fewer than ten atoms.", "run_times": ["r²SCAN and HSE06 on the channel in our DFT code, 2 runs (3 to 12 atoms): 8 to 30 s each on 16 vCPUs (AMD EPYC, Intel Xeon).", "melt, quench and vibrations of the glass with PET-MAD, 6 runs (110 atoms): 1,494 to 2,301 s each on 4 vCPUs (AMD EPYC).", "r²SCAN relaxation of the glass in our DFT code, 6 runs (110 atoms): 90 to 662 s each on 16 vCPUs (AMD EPYC, Intel Xeon).", "levels of the glass in our DFT code, once with HSE06 and twice with dielectric-dependent PBE0, 6 runs (110 atoms): 173 to 328 s each on 16 vCPUs (AMD EPYC, Intel Xeon).", "melt and quench of the film with PET-MAD, 16 runs (132 atoms): 1,125 to 2,177 s each on 4 vCPUs (AMD EPYC, Intel Xeon).", "relaxation of the sheet on the film with PET-MAD and D3, 16 runs (168 atoms): 234 to 1,370 s each on 4 vCPUs (AMD EPYC, Intel Xeon).", "r²SCAN+rVV10 relaxation of the stack in our DFT code, 16 runs (168 atoms): 54 to 119 s each on 16 vCPUs (AMD EPYC)."]}